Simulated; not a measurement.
{"material": "amorphous Si₇₂B₂₈ oxide", "nominal_atomic_percent": {"B": 9.79, "O": 65.03, "Si": 25.17}, "how_its_cells_were_made": "The learned potential PET-MAD-S 1.6 cooled 6 melts of about 102 atoms (starting temperature 4400 to 4500 K) at 120 K/ps, with its pressure corrected to DFT's, to 45% of their starting temperature, and then to 300 K in a few ps. VASP, in r²SCAN+rVV10 without spin, then relaxed each glass's atoms and volume at 0 K. Springs kept the hot anions from pairing. So fast a quench leaves more disorder than a real glass has, and the composition may really crystallise or unmix.", "cell": "Number 5 of 6. One cell's values scatter about the glass's.", "atoms_in_the_cell": {"B": 10, "O": 65, "Si": 25}, "structure": {"method": "A learned potential's quench, last relaxed in r²SCAN+rVV10 by our DFT code.", "cubic_cell_side_angstrom": 11.571, "positions_angstrom": {"B": [[11.35, 2.8, 7.87], [0.42, 5.88, 0.09], [9.73, 1.96, 0.46], [2.51, 9.68, 11.32], [11.54, 3.46, 0.29], [2.63, 10.99, 6.85], [0.1, 0.91, 9.35], [1.28, 6.71, 9.46], [8.13, 2.38, 10.19], [1.33, 3.29, 9.67]], "O": [[6.69, 8.06, 0.03], [7.15, 10.98, 8.08], [2.64, 3.21, 9.97], [2.5, 7.05, 8.98], [9.33, 7.49, 7.68], [9.37, 9.53, 4.15], [6.08, 10.66, 10.47], [4.69, 0.03, 3.57], [1.6, 9.07, 0.57], [10.94, 1.62, 8.43], [5.92, 9.63, 2.1], [10.86, 9.14, 1.96], [10.65, 10.11, 8.35], [8.27, 11.4, 5.77], [11.04, 0.15, 10.3], [1.46, 0.91, 9.21], [9.34, 2.38, 10.8], [1.4, 10.5, 7.13], [7.09, 3.44, 0.95], [5.69, 11.13, 5.92], [8.98, 1.06, 1.17], [7.52, 3.6, 9.98], [10.8, 9.19, 10.88], [3.8, 9.89, 0.18], [3.84, 0.52, 10.37], [3.42, 11.28, 7.94], [0.84, 3.51, 8.4], [5.25, 6.29, 4.84], [11.52, 7.03, 0.61], [6.75, 1.78, 6.87], [5.26, 0.34, 1.06], [7.45, 1.25, 9.87], [5.09, 3.16, 10.8], [4.51, 1.89, 5.6], [8.07, 2.55, 3.19], [10.82, 10.95, 5.8], [4.28, 6.53, 7.17], [11.47, 8.46, 6.54], [0.11, 4.73, 0.75], [2.13, 10.11, 10.07], [6.31, 4.57, 3.18], [4.57, 2.58, 8.2], [11.2, 5.86, 6.75], [8.85, 4.98, 7.53], [3.06, 11.22, 5.58], [0.13, 7.21, 8.91], [7.65, 6.67, 9.45], [6.85, 6.53, 6.98], [9.68, 4.83, 4.92], [9.68, 0.52, 3.69], [10.12, 7.08, 3.42], [8.8, 4.95, 2.43], [4.27, 5.0, 9.18], [6.02, 7.08, 2.38], [5.6, 4.22, 6.45], [1.2, 5.86, 10.53], [6.17, 5.55, 11.25], [5.08, 7.39, 9.62], [0.43, 3.04, 10.66], [8.31, 8.44, 2.02], [10.81, 2.56, 1.04], [8.69, 10.46, 10.12], [10.67, 3.26, 6.78], [7.23, 0.12, 2.87], [7.76, 6.48, 4.26]], "Si": [[7.35, 11.23, 9.65], [5.37, 2.65, 6.77], [11.46, 10.02, 6.94], [4.15, 3.43, 9.51], [5.5, 5.85, 6.37], [10.08, 4.72, 6.48], [9.67, 8.56, 2.89], [6.99, 0.17, 6.67], [7.57, 3.87, 2.42], [5.77, 11.2, 2.43], [2.7, 11.48, 9.39], [4.49, 0.31, 5.15], [0.03, 8.64, 0.6], [8.14, 6.41, 7.93], [4.77, 11.14, 11.3], [6.3, 6.12, 3.64], [9.16, 5.83, 3.76], [6.44, 3.97, 11.14], [6.4, 6.94, 10.47], [10.94, 7.27, 7.48], [4.01, 6.52, 8.76], [6.75, 8.32, 1.63], [8.52, 1.07, 2.72], [10.28, 10.35, 9.91], [9.52, 10.98, 4.85]]}}, "density": {"method": "The volume that VASP's r²SCAN+rVV10 gave after the learned potential's quench.", "known_error": "It was 4% from the measured density (root mean square) in 45 oxide glasses and dense films.", "caution": "Some of these results are doubtful; see the notes after them.", "g_per_cm3": 1.98, "notes_on_the_results": {"caution": ["In this cell, 12% of the volume lies over 2.2 Å from any atom, where silica's cells have under 10%. Such holes can put the density, the conductivity and the dielectric constants far under a dense film's."]}}, "thermal_conductivity": {"method": "Calculated by the harmonic theory of Allen and Feldman, in r²SCAN+rVV10 without spin, by our plane-wave PAW DFT code. That relaxed the cell's atoms again at its volume, to 0.003 eV/Å, and found its force constants by perturbation theory, at 500 eV and Γ. They were interpolated to 4×4×4 wavevectors, with the long-ranged forces of the Born charges. A mode's diffusivity sums its couplings to the others by the heat flux, and we gave that sum's delta function a Gaussian's standard deviation of 1.6 meV, which is four spacings of the lower half of the modes. The modes have Bose–Einstein statistics, and the structure is frozen at every temperature. Anharmonicity, the long free paths of sound waves, any electrons' heat and a film's interfaces are left out.", "known_error": "It usually reads low, and it failed its check on films. For about 55 bulk oxide glasses at room temperature, it gave a median 0.8 of the measured value, and 0.65 to 1.1 for eight in ten. About a quarter of those were measured as diffusivities, which we multiplied by our own heat capacities. For 19 oxide and nitride films the median was 0.8 too, but that range was 0.5 to 1.6, and it predicted the changes between one laboratory's films no better than assuming none. In–Zn and In–Ga–Zn oxides read 0.45 to 0.75, and no oxide of Hf or Zr could be checked. Other temperatures are nearly unchecked, and the cold values can be much lower still, as Si₃N₄'s was at 100 K.", "at_300_k_w_per_m_k": 0.797, "along_x_y_and_z_at_300_k_w_per_m_k": [0.769, 0.699, 0.922], "by_temperature_w_per_m_k": {"100 K": 0.396, "150 K": 0.549, "200 K": 0.657, "250 K": 0.737, "300 K": 0.797, "400 K": 0.881, "500 K": 0.936, "600 K": 0.973}}, "dielectric_response": {"method": "Perturbation theory in r²SCAN+rVV10 by our DFT code, on a shifted 2×2×2 mesh, with the ions' part from the harmonic modes at Γ. One soft mode can dominate that part in a cell.", "known_error": "These weren't themselves checked against measurements. In 356 oxide cells both constants were a median 2% above those of a method in VASP, whose static constant erred by about 25% against measured oxides. That one was 1.6 to 1.8 times too high for five of nine films with much La or Zr, and only 0.4 to 0.6 of the four highest measured constants, those of Nb₂O₅, SrTa₂O₆, LaLuO₃ and a bismuth borate.", "electronic_dielectric_constant": 2.04, "static_dielectric_constant": 3.4, "mean_born_charges_e": {"B": 2.2, "O": -1.56, "Si": 3.19}}, "run_times": ["r²SCAN+rVV10 relaxation, perturbation theory with a field and Allen–Feldman sums in our DFT code (100 atoms): 812 s on 16 vCPUs (AMD EPYC)."]}